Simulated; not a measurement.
{"material": "amorphous La₀.₅Ta₀.₅O₁.₂₂N₀.₅₂ on 4H-SiC", "family": "amorphous insulators on GaN and silicon carbide", "design": {"channel": "4H-SiC", "host": "Ta", "guest": "La", "share": 0.5, "nitrogen": 0.3}, "what": "one periodic stack of amorphous La₀.₅Ta₀.₅O₁.₂₂N₀.₅₂ and 4H-SiC(0001), with two interfaces", "formula": "La16Ta16C120H24N20O46Si120", "method": "Quenched from the melt with the learned potential PET-MAD, and partly relaxed in r²SCAN with the channel's inner planes held. The barriers use this stack's line-up, HSE06 edges for the channel, and dielectric-dependent PBE0 edges for the vibrating glass. The channel is two mirrored halves, whose backs are capped with hydrogen and face each other across a gap.", "check_against_measurements": {"summary": "Barriers for holes were compared with 18 photoemission values from three groups, mostly of simple oxides on GaN. A change of insulator within one group's values was 0.63 eV off, against 1.03 eV for predicting no change, but among the metal oxides alone it was hardly better than predicting no change. Barriers for electrons failed the same check (1.6 eV off, no better than no change), and oxynitrides, the interface's own dipole and the other properties are unchecked.", "properties": {"barrier for holes": {"bar": "missed, with an error in a change of 0.63 eV, where 0.5 was allowed and predicting no change gives 1.03", "least_change_taken_as_resolved": "0.65 eV"}}, "failed": {"barrier for electrons": "an error in a change of 1.63 eV, against a bar of 0.50 and 1.60 for predicting no change"}}, "known_limit": "Against 12 measured cases on GaN and SiC, ten of this method's conduction edges were within about 0.8 eV, as often high as low. MgO's was about 3 eV too low, and that of an oxide of Al and Ti 1.5 eV too high. So a change in the barrier for electrons between insulators was no better than predicting none.", "caveats": ["By our own rule, a cell is partly crystallised if its cations' strongest Bragg peak is over half a perfect crystal's. Glassy ones have 0.15 to 0.4 of it, and some lie between.", "The hybrid's gaps of these glasses can miss those of real films by about 2 eV either way. Silica's is 9.9 eV against a measured 8.9 (Afanas'ev and Stesmans, 2000), and MgO's barriers on GaN are 2.3 eV for holes and 0.1 for electrons, against a measured 1.2 and 2.8 (Supardan and colleagues, 2019)."], "quench_ps": 13.8, "partly_crystallised": false, "strongest_bragg_peak_of_the_cations": 0.256, "barriers_ev": {"electrons": 0.433, "holes": 0.681}, "r2scan_gap_at_one_k_point_ev": 1.521, "largest_force_left_ev_angstrom": 0.12, "structure_from_learned_potential": {"lattice_angstrom": [[9.228, 5.328, 0.0], [-9.228, 5.328, 0.0], [0.0, 0.0, 45.344]], "sites_fractional": [["Si", 0.9991, 0.5001, 0.6048], ["Si", 0.1658, 0.8335, 0.6048], ["Si", 0.0033, 0.0083, 0.6065], ["Si", 0.1716, 0.3415, 0.6057], ["Si", 0.3333, 0.6701, 0.6041], ["Si", 0.3317, 0.1719, 0.6045], ["Si", 0.4994, 0.5075, 0.604], ["Si", 0.6687, 0.8398, 0.6056], ["Si", 0.5014, 0.003, 0.6015], ["Si", 0.664, 0.3353, 0.606], ["Si", 0.8348, 0.6729, 0.6073], ["Si", 0.8357, 0.1704, 0.6051], ["C", 0.1656, 0.6675, 0.5903], ["C", 0.333, 0.0036, 0.5908], ["C", 0.1673, 0.172, 0.5906], ["C", 0.334, 0.5053, 0.5896], ["C", 0.5006, 0.8358, 0.5903], ["C", 0.5, 0.3376, 0.5912], ["C", 0.6693, 0.6723, 0.5913], ["C", 0.8357, 0.0047, 0.5911], ["C", 0.6687, 0.1712, 0.5908], ["C", 0.8315, 0.5027, 0.5916], ["C", 0.0007, 0.8388, 0.5917], ["C", 0.0014, 0.3356, 0.5909], ["Si", 0.166, 0.6662, 0.549], ["Si", 0.3331, 0.0004, 0.5488], ["Si", 0.1663, 0.1675, 0.5492], ["Si", 0.333, 0.5006, 0.5487], ["Si", 0.5002, 0.8335, 0.5487], ["Si", 0.5002, 0.3343, 0.5493], ["Si", 0.6678, 0.6679, 0.5495], ["Si", 0.8342, 0.0008, 0.5494], ["Si", 0.6673, 0.1676, 0.5488], ["Si", 0.8328, 0.5007, 0.5496], ["Si", 0.9995, 0.8342, 0.5497], ["Si", 0.0004, 0.3336, 0.5493], ["C", 0.1667, 0.5, 0.5351], ["C", 0.3333, 0.8333, 0.5351], ["C", 0.1667, 1.0, 0.5351], ["C", 0.3333, 0.3333, 0.5351], ["C", 0.5, 0.6667, 0.5351], ["C", 0.5, 0.1667, 0.5351], ["C", 0.6667, 0.5, 0.5351], ["C", 0.8333, 0.8333, 0.5351], ["C", 0.6667, 1.0, 0.5351], ["C", 0.8333, 0.3333, 0.5351], ["C", 0.0, 0.6667, 0.5351], ["C", 0.0, 0.1667, 0.5351], ["Si", 0.1667, 0.5, 0.4933], ["Si", 0.3333, 0.8333, 0.4933], ["Si", 0.1667, 1.0, 0.4933], ["Si", 0.3333, 0.3333, 0.4933], ["Si", 0.5, 0.6667, 0.4933], ["Si", 0.5, 0.1667, 0.4933], ["Si", 0.6667, 0.5, 0.4933], ["Si", 0.8333, 0.8333, 0.4933], ["Si", 0.6667, 1.0, 0.4933], ["Si", 0.8333, 0.3333, 0.4933], ["Si", 0.0, 0.6667, 0.4933], ["Si", 0.0, 0.1667, 0.4933], ["C", 0.1667, 0.6667, 0.4794], ["C", 0.3333, 0.0, 0.4794], ["C", 0.1667, 0.1667, 0.4794], ["C", 0.3333, 0.5, 0.4794], ["C", 0.5, 0.8333, 0.4794], ["C", 0.5, 0.3333, 0.4794], ["C", 0.6667, 0.6667, 0.4794], ["C", 0.8333, 0.0, 0.4794], ["C", 0.6667, 0.1667, 0.4794], ["C", 0.8333, 0.5, 0.4794], ["C", 0.0, 0.8333, 0.4794], ["C", 0.0, 0.3333, 0.4794], ["Si", 0.1667, 0.6667, 0.4378], ["Si", 0.3333, 0.0, 0.4378], ["Si", 0.1667, 0.1667, 0.4378], ["Si", 0.3333, 0.5, 0.4378], ["Si", 0.5, 0.8333, 0.4378], ["Si", 0.5, 0.3333, 0.4378], ["Si", 0.6667, 0.6667, 0.4378], ["Si", 0.8333, 0.0, 0.4378], ["Si", 0.6667, 0.1667, 0.4378], ["Si", 0.8333, 0.5, 0.4378], ["Si", 0.0, 0.8333, 0.4378], ["Si", 0.0, 0.3333, 0.4378], ["C", 1.0, 0.5, 0.424], ["C", 0.1667, 0.8333, 0.424], ["C", 0.0, 0.0, 0.424], ["C", 0.1667, 0.3333, 0.424], ["C", 0.3333, 0.6667, 0.424], ["C", 0.3333, 0.1667, 0.424], ["C", 0.5, 0.5, 0.424], ["C", 0.6667, 0.8333, 0.424], ["C", 0.5, 1.0, 0.424], ["C", 0.6667, 0.3333, 0.424], ["C", 0.8333, 0.6667, 0.424], ["C", 0.8333, 0.1667, 0.424], ["Si", 1.0, 0.5, 0.3822], ["Si", 0.1667, 0.8333, 0.3822], ["Si", 0.0, 0.0, 0.3822], ["Si", 0.1667, 0.3333, 0.3822], ["Si", 0.3333, 0.6667, 0.3822], ["Si", 0.3333, 0.1667, 0.3822], ["Si", 0.5, 0.5, 0.3822], ["Si", 0.6667, 0.8333, 0.3822], ["Si", 0.5, 1.0, 0.3822], ["Si", 0.6667, 0.3333, 0.3822], ["Si", 0.8333, 0.6667, 0.3822], ["Si", 0.8333, 0.1667, 0.3822], ["C", 0.1667, 0.6667, 0.3683], ["C", 0.3333, 0.0, 0.3683], ["C", 0.1667, 0.1667, 0.3683], ["C", 0.3333, 0.5, 0.3683], ["C", 0.5, 0.8333, 0.3683], ["C", 0.5, 0.3333, 0.3683], ["C", 0.6667, 0.6667, 0.3683], ["C", 0.8333, 0.0, 0.3683], ["C", 0.6667, 0.1667, 0.3683], ["C", 0.8333, 0.5, 0.3683], ["C", 0.0, 0.8333, 0.3683], ["C", 0.0, 0.3333, 0.3683], ["H", 0.1667, 0.6667, 0.3447], ["H", 0.3333, 0.0, 0.3447], ["H", 0.1667, 0.1667, 0.3447], ["H", 0.3333, 0.5, 0.3447], ["H", 0.5, 0.8333, 0.3447], ["H", 0.5, 0.3333, 0.3447], ["H", 0.6667, 0.6667, 0.3447], ["H", 0.8333, 0.0, 0.3447], ["H", 0.6667, 0.1667, 0.3447], ["H", 0.8333, 0.5, 0.3447], ["H", 0.0, 0.8333, 0.3447], ["H", 0.0, 0.3333, 0.3447], ["Si", 0.0002, 0.5002, 0.0004], ["Si", 0.1699, 0.8393, 0.9992], ["Si", 0.0021, 0.0012, 1.0], ["Si", 0.1654, 0.3331, 0.0005], ["Si", 0.3346, 0.6656, 0.9976], ["Si", 0.334, 0.1689, 0.0021], ["Si", 0.4997, 0.4955, 0.9984], ["Si", 0.668, 0.8316, 0.9982], ["Si", 0.5004, 0.9994, 1.0], ["Si", 0.6647, 0.3317, 0.9996], ["Si", 0.8351, 0.6682, 0.9985], ["Si", 0.8336, 0.1666, 0.0001], ["C", 0.169, 0.6696, 0.0125], ["C", 0.3351, 0.0017, 0.0146], ["C", 0.1662, 0.1672, 0.0149], ["C", 0.3346, 0.4994, 0.0129], ["C", 0.5013, 0.8318, 0.0129], ["C", 0.5015, 0.334, 0.0145], ["C", 0.6658, 0.6644, 0.0127], ["C", 0.8331, 0.9987, 0.0135], ["C", 0.6676, 0.1674, 0.0138], ["C", 0.832, 0.5, 0.0132], ["C", 0.0009, 0.8336, 0.0138], ["C", 0.9994, 0.3336, 0.0144], ["Si", 0.1669, 0.667, 0.0548], ["Si", 0.3335, 1.0, 0.0557], ["Si", 0.1662, 0.1666, 0.0559], ["Si", 0.3341, 0.5002, 0.0549], ["Si", 0.5004, 0.8327, 0.0548], ["Si", 0.5006, 0.3339, 0.0557], ["Si", 0.6663, 0.6662, 0.0547], ["Si", 0.8329, 0.9993, 0.0552], ["Si", 0.6668, 0.1669, 0.0554], ["Si", 0.8334, 0.5001, 0.0551], ["Si", 0.0, 0.8333, 0.0552], ["Si", 0.9998, 0.3337, 0.0557], ["C", 0.1667, 0.5, 0.0693], ["C", 0.3333, 0.8333, 0.0693], ["C", 0.1667, 1.0, 0.0693], ["C", 0.3333, 0.3333, 0.0693], ["C", 0.5, 0.6667, 0.0693], ["C", 0.5, 0.1667, 0.0693], ["C", 0.6667, 0.5, 0.0693], ["C", 0.8333, 0.8333, 0.0693], ["C", 0.6667, 1.0, 0.0693], ["C", 0.8333, 0.3333, 0.0693], ["C", 0.0, 0.6667, 0.0693], ["C", 0.0, 0.1667, 0.0693], ["Si", 0.1667, 0.5, 0.1111], ["Si", 0.3333, 0.8333, 0.1111], ["Si", 0.1667, 1.0, 0.1111], ["Si", 0.3333, 0.3333, 0.1111], ["Si", 0.5, 0.6667, 0.1111], ["Si", 0.5, 0.1667, 0.1111], ["Si", 0.6667, 0.5, 0.1111], ["Si", 0.8333, 0.8333, 0.1111], ["Si", 0.6667, 1.0, 0.1111], ["Si", 0.8333, 0.3333, 0.1111], ["Si", 0.0, 0.6667, 0.1111], ["Si", 0.0, 0.1667, 0.1111], ["C", 0.1667, 0.6667, 0.125], ["C", 0.3333, 0.0, 0.125], ["C", 0.1667, 0.1667, 0.125], ["C", 0.3333, 0.5, 0.125], ["C", 0.5, 0.8333, 0.125], ["C", 0.5, 0.3333, 0.125], ["C", 0.6667, 0.6667, 0.125], ["C", 0.8333, 0.0, 0.125], ["C", 0.6667, 0.1667, 0.125], ["C", 0.8333, 0.5, 0.125], ["C", 0.0, 0.8333, 0.125], ["C", 0.0, 0.3333, 0.125], ["Si", 0.1667, 0.6667, 0.1666], ["Si", 0.3333, 0.0, 0.1666], ["Si", 0.1667, 0.1667, 0.1666], ["Si", 0.3333, 0.5, 0.1666], ["Si", 0.5, 0.8333, 0.1666], ["Si", 0.5, 0.3333, 0.1666], ["Si", 0.6667, 0.6667, 0.1666], ["Si", 0.8333, 0.0, 0.1666], ["Si", 0.6667, 0.1667, 0.1666], ["Si", 0.8333, 0.5, 0.1666], ["Si", 0.0, 0.8333, 0.1666], ["Si", 0.0, 0.3333, 0.1666], ["C", 1.0, 0.5, 0.1803], ["C", 0.1667, 0.8333, 0.1803], ["C", 0.0, 0.0, 0.1803], ["C", 0.1667, 0.3333, 0.1803], ["C", 0.3333, 0.6667, 0.1803], ["C", 0.3333, 0.1667, 0.1803], ["C", 0.5, 0.5, 0.1803], ["C", 0.6667, 0.8333, 0.1803], ["C", 0.5, 1.0, 0.1803], ["C", 0.6667, 0.3333, 0.1803], ["C", 0.8333, 0.6667, 0.1803], ["C", 0.8333, 0.1667, 0.1803], ["Si", 1.0, 0.5, 0.2221], ["Si", 0.1667, 0.8333, 0.2221], ["Si", 0.0, 0.0, 0.2221], ["Si", 0.1667, 0.3333, 0.2221], ["Si", 0.3333, 0.6667, 0.2221], ["Si", 0.3333, 0.1667, 0.2221], ["Si", 0.5, 0.5, 0.2221], ["Si", 0.6667, 0.8333, 0.2221], ["Si", 0.5, 1.0, 0.2221], ["Si", 0.6667, 0.3333, 0.2221], ["Si", 0.8333, 0.6667, 0.2221], ["Si", 0.8333, 0.1667, 0.2221], ["C", 0.1667, 0.6667, 0.236], ["C", 0.3333, 0.0, 0.236], ["C", 0.1667, 0.1667, 0.236], ["C", 0.3333, 0.5, 0.236], ["C", 0.5, 0.8333, 0.236], ["C", 0.5, 0.3333, 0.236], ["C", 0.6667, 0.6667, 0.236], ["C", 0.8333, 0.0, 0.236], ["C", 0.6667, 0.1667, 0.236], ["C", 0.8333, 0.5, 0.236], ["C", 0.0, 0.8333, 0.236], ["C", 0.0, 0.3333, 0.236], ["H", 0.1667, 0.6667, 0.2596], ["H", 0.3333, 0.0, 0.2596], ["H", 0.1667, 0.1667, 0.2596], ["H", 0.3333, 0.5, 0.2596], ["H", 0.5, 0.8333, 0.2596], ["H", 0.5, 0.3333, 0.2596], ["H", 0.6667, 0.6667, 0.2596], ["H", 0.8333, 0.0, 0.2596], ["H", 0.6667, 0.1667, 0.2596], ["H", 0.8333, 0.5, 0.2596], ["H", 0.0, 0.8333, 0.2596], ["H", 0.0, 0.3333, 0.2596], ["N", 0.3483, 0.3667, 0.6919], ["N", 0.2978, 0.6903, 0.8202], ["La", 0.0153, 0.3807, 0.7263], ["O", 0.8389, 0.1664, 0.9643], ["Ta", 0.1138, 0.6288, 0.7936], ["O", 0.5091, 0.6493, 0.6929], ["O", 0.337, 0.6594, 0.9623], ["N", 0.1721, 0.4098, 0.8566], ["N", 0.1572, 0.1662, 0.9154], ["O", 0.1312, 0.7952, 0.8162], ["N", 0.2365, 0.6671, 0.7592], ["O", 0.426, 0.3016, 0.7701], ["Ta", 0.336, 0.5333, 0.6693], ["N", 0.1671, 0.821, 0.642], ["N", 0.9759, 0.3311, 0.9135], ["La", 0.5466, 0.8178, 0.79], ["N", 0.099, 0.7524, 0.7039], ["La", 0.7215, 0.9058, 0.866], ["O", 0.2165, 0.5338, 0.7003], ["La", 0.1809, 0.1717, 0.864], ["N", 0.1921, 0.3572, 0.643], ["O", 0.1842, 0.1112, 0.8053], ["Ta", 0.3874, 0.2058, 0.8054], ["O", 0.4939, 0.5197, 0.6395], ["O", 0.3231, 0.1655, 0.6404], ["O", 0.7675, 0.6353, 0.8236], ["O", 0.8326, 0.2036, 0.8559], ["O", 0.8328, 0.1805, 0.6414], ["N", 0.9863, 0.4911, 0.6429], ["La", 0.1302, 0.1008, 0.7388], ["O", 0.3887, 0.1203, 0.9187], ["O", 0.9751, 0.4353, 0.8005], ["O", 0.8464, 0.015, 0.9164], ["O", 0.6616, 0.3684, 0.9095], ["O", 0.3333, 0.1803, 0.9662], ["La", 0.953, 0.8736, 0.8102], ["O", 0.6865, 0.5693, 0.7328], ["O", 0.1832, 0.9301, 0.7583], ["N", 0.8404, 0.6789, 0.9609], ["La", 0.3602, 0.9985, 0.6684], ["Ta", 0.3515, 0.5351, 0.8325], ["O", 0.0253, 0.8592, 0.9161], ["Ta", 0.2392, 0.8249, 0.7356], ["Ta", 0.9876, 0.375, 0.8727], ["O", 0.6018, 0.2983, 0.8191], ["La", 0.6189, 0.4988, 0.6786], ["O", 0.4134, 0.0287, 0.795], ["O", 0.2259, 0.0693, 0.6948], ["N", 0.033, 0.1788, 0.6983], ["O", 0.5392, 0.954, 0.8354], ["Ta", 0.8418, 0.8262, 0.9359], ["O", 0.4968, 0.4758, 0.962], ["La", 0.4585, 0.6461, 0.9223], ["O", 0.1466, 0.3222, 0.965], ["O", 0.1614, 0.3324, 0.7519], ["O", 0.6919, 0.2741, 0.759], ["Ta", 0.4919, 0.3188, 0.9333], ["O", 0.0109, 0.0321, 0.6425], ["O", 0.9391, 0.5205, 0.8779], ["N", 0.8453, 0.6768, 0.6456], ["O", 0.6568, 0.332, 0.9633], ["O", 0.4445, 0.4128, 0.9048], ["La", 0.6932, 0.4888, 0.7822], ["O", 0.6716, 0.8559, 0.6408], ["O", 0.5466, 0.8725, 0.9023], ["La", 0.6346, 0.4988, 0.8633], ["N", 0.5044, 0.6406, 0.8571], ["O", 0.909, 0.8615, 0.7244], ["O", 0.9671, 0.9708, 0.8543], ["O", 0.3244, 0.0484, 0.8497], ["N", 0.9522, 0.6456, 0.7642], ["Ta", 0.0115, 0.1888, 0.9355], ["N", 0.0117, 0.0097, 0.9622], ["Ta", 0.3444, 0.9101, 0.8285], ["Ta", 0.8987, 0.679, 0.7266], ["O", 0.7188, 0.713, 0.9042], ["O", 0.3389, 0.6706, 0.6401], ["O", 0.5036, 0.0008, 0.9648], ["O", 0.6804, 0.8261, 0.9617], ["Ta", 0.815, 0.3329, 0.6657], ["N", 0.8536, 0.4982, 0.6942], ["O", 0.1807, 0.8685, 0.9638], ["N", 0.4319, 0.9677, 0.7215], ["Ta", 0.1817, 0.0181, 0.9364], ["N", 0.7521, 0.1826, 0.6998], ["N", 0.6578, 0.3211, 0.6445], ["O", 0.763, 0.9361, 0.8108], ["La", 0.3885, 0.5043, 0.7392], ["Ta", 0.1841, 0.2062, 0.6711], ["La", 0.64, 0.0823, 0.9261], ["O", 0.3939, 0.3542, 0.8332], ["La", 0.896, 0.5197, 0.9301], ["O", 0.6954, 0.0212, 0.7578], ["Ta", 0.0039, 0.6643, 0.6632], ["La", 0.8172, 0.9768, 0.6787], ["O", 0.4589, 0.5747, 0.7917], ["Ta", 0.6294, 0.1144, 0.7333], ["La", 0.7446, 0.1854, 0.8082]]}, "structure_after_r2scan": {"lattice_angstrom": [[9.228, 5.328, 0.0], [-9.228, 5.328, 0.0], [0.0, 0.0, 45.344]], "sites_fractional": [["Si", 0.9956, 0.4948, 0.6047], ["Si", 0.1611, 0.827, 0.605], ["Si", 0.0012, 0.0048, 0.6063], ["Si", 0.1698, 0.3383, 0.6054], ["Si", 0.3299, 0.6651, 0.6042], ["Si", 0.3298, 0.1704, 0.6048], ["Si", 0.4976, 0.5045, 0.6039], ["Si", 0.6683, 0.8366, 0.6056], ["Si", 0.5004, 0.0003, 0.5959], ["Si", 0.6615, 0.3326, 0.6056], ["Si", 0.8323, 0.6685, 0.6072], ["Si", 0.835, 0.1663, 0.6045], ["C", 0.1633, 0.6634, 0.5904], ["C", 0.3312, 0.0001, 0.5916], ["C", 0.1656, 0.1688, 0.5906], ["C", 0.3328, 0.5027, 0.5895], ["C", 0.4987, 0.8324, 0.5904], ["C", 0.4978, 0.3348, 0.5911], ["C", 0.6675, 0.6694, 0.5913], ["C", 0.8339, 0.001, 0.5909], ["C", 0.6676, 0.1685, 0.5904], ["C", 0.8297, 0.4994, 0.5914], ["C", 0.9988, 0.8356, 0.5918], ["C", 0.9997, 0.3322, 0.5906], ["Si", 0.1651, 0.6649, 0.5491], ["Si", 0.3321, 0.9998, 0.5483], ["Si", 0.1662, 0.1674, 0.5493], ["Si", 0.3325, 0.5, 0.5487], ["Si", 0.4999, 0.8322, 0.5481], ["Si", 0.4997, 0.3343, 0.5493], ["Si", 0.6679, 0.6674, 0.5496], ["Si", 0.8344, 0.0001, 0.5494], ["Si", 0.6678, 0.1679, 0.5481], ["Si", 0.8323, 0.5004, 0.5497], ["Si", 0.9989, 0.8332, 0.5499], ["Si", 0.0006, 0.3331, 0.5492], ["C", 0.1667, 0.5, 0.5351], ["C", 0.3333, 0.8333, 0.5351], ["C", 0.1667, 1.0, 0.5351], ["C", 0.3333, 0.3333, 0.5351], ["C", 0.5, 0.6667, 0.5351], ["C", 0.5, 0.1667, 0.5351], ["C", 0.6667, 0.5, 0.5351], ["C", 0.8333, 0.8333, 0.5351], ["C", 0.6667, 1.0, 0.5351], ["C", 0.8333, 0.3333, 0.5351], ["C", 0.0, 0.6667, 0.5351], ["C", 0.0, 0.1667, 0.5351], ["Si", 0.1667, 0.5, 0.4933], ["Si", 0.3333, 0.8333, 0.4933], ["Si", 0.1667, 1.0, 0.4933], ["Si", 0.3333, 0.3333, 0.4933], ["Si", 0.5, 0.6667, 0.4933], ["Si", 0.5, 0.1667, 0.4933], ["Si", 0.6667, 0.5, 0.4933], ["Si", 0.8333, 0.8333, 0.4933], ["Si", 0.6667, 1.0, 0.4933], ["Si", 0.8333, 0.3333, 0.4933], ["Si", 0.0, 0.6667, 0.4933], ["Si", 0.0, 0.1667, 0.4933], ["C", 0.1667, 0.6667, 0.4794], ["C", 0.3333, 0.0, 0.4794], ["C", 0.1667, 0.1667, 0.4794], ["C", 0.3333, 0.5, 0.4794], ["C", 0.5, 0.8333, 0.4794], ["C", 0.5, 0.3333, 0.4794], ["C", 0.6667, 0.6667, 0.4794], ["C", 0.8333, 0.0, 0.4794], ["C", 0.6667, 0.1667, 0.4794], ["C", 0.8333, 0.5, 0.4794], ["C", 0.0, 0.8333, 0.4794], ["C", 0.0, 0.3333, 0.4794], ["Si", 0.1667, 0.6667, 0.4378], ["Si", 0.3333, 0.0, 0.4378], ["Si", 0.1667, 0.1667, 0.4378], ["Si", 0.3333, 0.5, 0.4378], ["Si", 0.5, 0.8333, 0.4378], ["Si", 0.5, 0.3333, 0.4378], ["Si", 0.6667, 0.6667, 0.4378], ["Si", 0.8333, 0.0, 0.4378], ["Si", 0.6667, 0.1667, 0.4378], ["Si", 0.8333, 0.5, 0.4378], ["Si", 0.0, 0.8333, 0.4378], ["Si", 0.0, 0.3333, 0.4378], ["C", 1.0, 0.5, 0.424], ["C", 0.1667, 0.8333, 0.424], ["C", 0.0, 0.0, 0.424], ["C", 0.1667, 0.3333, 0.424], ["C", 0.3333, 0.6667, 0.424], ["C", 0.3333, 0.1667, 0.424], ["C", 0.5, 0.5, 0.424], ["C", 0.6667, 0.8333, 0.424], ["C", 0.5, 1.0, 0.424], ["C", 0.6667, 0.3333, 0.424], ["C", 0.8333, 0.6667, 0.424], ["C", 0.8333, 0.1667, 0.424], ["Si", 1.0, 0.5, 0.3822], ["Si", 0.1667, 0.8333, 0.3822], ["Si", 0.0, 0.0, 0.3822], ["Si", 0.1667, 0.3333, 0.3822], ["Si", 0.3333, 0.6667, 0.3822], ["Si", 0.3333, 0.1667, 0.3822], ["Si", 0.5, 0.5, 0.3822], ["Si", 0.6667, 0.8333, 0.3822], ["Si", 0.5, 1.0, 0.3822], ["Si", 0.6667, 0.3333, 0.3822], ["Si", 0.8333, 0.6667, 0.3822], ["Si", 0.8333, 0.1667, 0.3822], ["C", 0.1667, 0.6667, 0.3683], ["C", 0.3333, 0.0, 0.3683], ["C", 0.1667, 0.1667, 0.3683], ["C", 0.3333, 0.5, 0.3683], ["C", 0.5, 0.8333, 0.3683], ["C", 0.5, 0.3333, 0.3683], ["C", 0.6667, 0.6667, 0.3683], ["C", 0.8333, 0.0, 0.3683], ["C", 0.6667, 0.1667, 0.3683], ["C", 0.8333, 0.5, 0.3683], ["C", 0.0, 0.8333, 0.3683], ["C", 0.0, 0.3333, 0.3683], ["H", 0.1667, 0.6667, 0.3447], ["H", 0.3333, 0.0, 0.3447], ["H", 0.1667, 0.1667, 0.3447], ["H", 0.3333, 0.5, 0.3447], ["H", 0.5, 0.8333, 0.3447], ["H", 0.5, 0.3333, 0.3447], ["H", 0.6667, 0.6667, 0.3447], ["H", 0.8333, 0.0, 0.3447], ["H", 0.6667, 0.1667, 0.3447], ["H", 0.8333, 0.5, 0.3447], ["H", 0.0, 0.8333, 0.3447], ["H", 0.0, 0.3333, 0.3447], ["Si", 0.0016, 0.4996, 0.0079], ["Si", 0.1693, 0.8406, 0.9991], ["Si", 0.0019, 0.001, 0.9999], ["Si", 0.1673, 0.3323, 0.0002], ["Si", 0.3362, 0.6642, 0.9974], ["Si", 0.3337, 0.1682, 0.002], ["Si", 0.5002, 0.4945, 0.9984], ["Si", 0.668, 0.8303, 0.9984], ["Si", 0.4999, 0.998, 0.9996], ["Si", 0.6627, 0.3281, 0.9994], ["Si", 0.8357, 0.6696, 0.9981], ["Si", 0.8305, 0.1629, 0.0], ["C", 0.1695, 0.6695, 0.0122], ["C", 0.3351, 0.0009, 0.0143], ["C", 0.1663, 0.1669, 0.0147], ["C", 0.3347, 0.4984, 0.0129], ["C", 0.5009, 0.8307, 0.0127], ["C", 0.5016, 0.3328, 0.0144], ["C", 0.6662, 0.6634, 0.0127], ["C", 0.8329, 0.9979, 0.0135], ["C", 0.6669, 0.1659, 0.0138], ["C", 0.8323, 0.4988, 0.0125], ["C", 0.0008, 0.8333, 0.0138], ["C", 0.9994, 0.3313, 0.0143], ["Si", 0.1681, 0.6681, 0.0556], ["Si", 0.3335, 0.0003, 0.0555], ["Si", 0.1666, 0.1665, 0.0557], ["Si", 0.3346, 0.4999, 0.0548], ["Si", 0.5007, 0.8324, 0.0546], ["Si", 0.5001, 0.3331, 0.0556], ["Si", 0.6663, 0.6664, 0.0546], ["Si", 0.8325, 0.9988, 0.0551], ["Si", 0.666, 0.166, 0.0553], ["Si", 0.8323, 0.4998, 0.0558], ["Si", 1.0, 0.8339, 0.0551], ["Si", 0.9997, 0.3322, 0.0564], ["C", 0.1667, 0.5, 0.0693], ["C", 0.3333, 0.8333, 0.0693], ["C", 0.1667, 1.0, 0.0693], ["C", 0.3333, 0.3333, 0.0693], ["C", 0.5, 0.6667, 0.0693], ["C", 0.5, 0.1667, 0.0693], ["C", 0.6667, 0.5, 0.0693], ["C", 0.8333, 0.8333, 0.0693], ["C", 0.6667, 1.0, 0.0693], ["C", 0.8333, 0.3333, 0.0693], ["C", 0.0, 0.6667, 0.0693], ["C", 0.0, 0.1667, 0.0693], ["Si", 0.1667, 0.5, 0.1111], ["Si", 0.3333, 0.8333, 0.1111], ["Si", 0.1667, 1.0, 0.1111], ["Si", 0.3333, 0.3333, 0.1111], ["Si", 0.5, 0.6667, 0.1111], ["Si", 0.5, 0.1667, 0.1111], ["Si", 0.6667, 0.5, 0.1111], ["Si", 0.8333, 0.8333, 0.1111], ["Si", 0.6667, 1.0, 0.1111], ["Si", 0.8333, 0.3333, 0.1111], ["Si", 0.0, 0.6667, 0.1111], ["Si", 0.0, 0.1667, 0.1111], ["C", 0.1667, 0.6667, 0.125], ["C", 0.3333, 0.0, 0.125], ["C", 0.1667, 0.1667, 0.125], ["C", 0.3333, 0.5, 0.125], ["C", 0.5, 0.8333, 0.125], ["C", 0.5, 0.3333, 0.125], ["C", 0.6667, 0.6667, 0.125], ["C", 0.8333, 0.0, 0.125], ["C", 0.6667, 0.1667, 0.125], ["C", 0.8333, 0.5, 0.125], ["C", 0.0, 0.8333, 0.125], ["C", 0.0, 0.3333, 0.125], ["Si", 0.1667, 0.6667, 0.1666], ["Si", 0.3333, 0.0, 0.1666], ["Si", 0.1667, 0.1667, 0.1666], ["Si", 0.3333, 0.5, 0.1666], ["Si", 0.5, 0.8333, 0.1666], ["Si", 0.5, 0.3333, 0.1666], ["Si", 0.6667, 0.6667, 0.1666], ["Si", 0.8333, 0.0, 0.1666], ["Si", 0.6667, 0.1667, 0.1666], ["Si", 0.8333, 0.5, 0.1666], ["Si", 0.0, 0.8333, 0.1666], ["Si", 0.0, 0.3333, 0.1666], ["C", 1.0, 0.5, 0.1803], ["C", 0.1667, 0.8333, 0.1803], ["C", 0.0, 0.0, 0.1803], ["C", 0.1667, 0.3333, 0.1803], ["C", 0.3333, 0.6667, 0.1803], ["C", 0.3333, 0.1667, 0.1803], ["C", 0.5, 0.5, 0.1803], ["C", 0.6667, 0.8333, 0.1803], ["C", 0.5, 1.0, 0.1803], ["C", 0.6667, 0.3333, 0.1803], ["C", 0.8333, 0.6667, 0.1803], ["C", 0.8333, 0.1667, 0.1803], ["Si", 1.0, 0.5, 0.2221], ["Si", 0.1667, 0.8333, 0.2221], ["Si", 0.0, 0.0, 0.2221], ["Si", 0.1667, 0.3333, 0.2221], ["Si", 0.3333, 0.6667, 0.2221], ["Si", 0.3333, 0.1667, 0.2221], ["Si", 0.5, 0.5, 0.2221], ["Si", 0.6667, 0.8333, 0.2221], ["Si", 0.5, 1.0, 0.2221], ["Si", 0.6667, 0.3333, 0.2221], ["Si", 0.8333, 0.6667, 0.2221], ["Si", 0.8333, 0.1667, 0.2221], ["C", 0.1667, 0.6667, 0.236], ["C", 0.3333, 0.0, 0.236], ["C", 0.1667, 0.1667, 0.236], ["C", 0.3333, 0.5, 0.236], ["C", 0.5, 0.8333, 0.236], ["C", 0.5, 0.3333, 0.236], ["C", 0.6667, 0.6667, 0.236], ["C", 0.8333, 0.0, 0.236], ["C", 0.6667, 0.1667, 0.236], ["C", 0.8333, 0.5, 0.236], ["C", 0.0, 0.8333, 0.236], ["C", 0.0, 0.3333, 0.236], ["H", 0.1667, 0.6667, 0.2596], ["H", 0.3333, 0.0, 0.2596], ["H", 0.1667, 0.1667, 0.2596], ["H", 0.3333, 0.5, 0.2596], ["H", 0.5, 0.8333, 0.2596], ["H", 0.5, 0.3333, 0.2596], ["H", 0.6667, 0.6667, 0.2596], ["H", 0.8333, 0.0, 0.2596], ["H", 0.6667, 0.1667, 0.2596], ["H", 0.8333, 0.5, 0.2596], ["H", 0.0, 0.8333, 0.2596], ["H", 0.0, 0.3333, 0.2596], ["N", 0.3389, 0.355, 0.6918], ["N", 0.2763, 0.6675, 0.8221], ["La", 0.0081, 0.3687, 0.7247], ["O", 0.837, 0.1653, 0.9643], ["Ta", 0.1004, 0.6106, 0.7946], ["O", 0.5083, 0.6395, 0.6926], ["O", 0.3326, 0.6555, 0.9622], ["N", 0.1522, 0.3826, 0.8568], ["N", 0.1521, 0.1617, 0.9149], ["O", 0.114, 0.7762, 0.8165], ["N", 0.2297, 0.6567, 0.7606], ["O", 0.42, 0.2827, 0.7703], ["Ta", 0.3348, 0.5282, 0.6692], ["N", 0.1601, 0.8091, 0.6421], ["N", 0.967, 0.3276, 0.9145], ["La", 0.521, 0.7944, 0.7899], ["N", 0.0891, 0.7367, 0.7042], ["La", 0.7049, 0.8828, 0.8655], ["O", 0.2158, 0.5298, 0.6999], ["La", 0.1535, 0.1416, 0.8621], ["N", 0.1887, 0.3523, 0.6427], ["O", 0.1693, 0.0921, 0.8054], ["Ta", 0.3737, 0.1871, 0.8057], ["O", 0.4903, 0.5129, 0.6395], ["O", 0.319, 0.1601, 0.6406], ["O", 0.7467, 0.6105, 0.8195], ["O", 0.8171, 0.1791, 0.8598], ["O", 0.8278, 0.173, 0.6405], ["N", 0.9799, 0.4812, 0.6429], ["La", 0.1264, 0.0934, 0.7377], ["O", 0.3846, 0.115, 0.9189], ["O", 0.9499, 0.4191, 0.8021], ["O", 0.8452, 0.0106, 0.9162], ["O", 0.656, 0.3572, 0.9085], ["O", 0.3316, 0.1797, 0.966], ["La", 0.9339, 0.8489, 0.8065], ["O", 0.6791, 0.546, 0.7334], ["O", 0.1616, 0.9128, 0.7586], ["N", 0.8418, 0.6766, 0.9606], ["La", 0.3473, 0.99, 0.6698], ["Ta", 0.3336, 0.515, 0.8336], ["O", 0.0234, 0.858, 0.9154], ["Ta", 0.2244, 0.8106, 0.7368], ["Ta", 0.9746, 0.3588, 0.8731], ["O", 0.584, 0.2758, 0.8205], ["La", 0.6123, 0.4857, 0.6784], ["O", 0.3913, 0.005, 0.7966], ["O", 0.208, 0.0548, 0.6934], ["N", 0.0216, 0.1686, 0.6978], ["O", 0.5198, 0.9299, 0.8363], ["Ta", 0.84, 0.8244, 0.9359], ["O", 0.4975, 0.4739, 0.9621], ["La", 0.4559, 0.6362, 0.9226], ["O", 0.1449, 0.322, 0.9648], ["O", 0.1548, 0.3224, 0.7513], ["O", 0.6921, 0.2188, 0.7616], ["Ta", 0.4902, 0.3135, 0.9338], ["O", 0.0071, 0.0258, 0.6424], ["O", 0.9309, 0.5094, 0.8761], ["N", 0.8398, 0.6659, 0.6456], ["O", 0.6572, 0.3306, 0.963], ["O", 0.4418, 0.407, 0.9057], ["La", 0.6989, 0.4499, 0.7804], ["O", 0.666, 0.8499, 0.6406], ["O", 0.5437, 0.8635, 0.9034], ["La", 0.615, 0.4744, 0.8604], ["N", 0.4905, 0.6213, 0.8577], ["O", 0.8963, 0.8443, 0.7235], ["O", 0.9432, 0.9387, 0.8515], ["O", 0.306, 0.0264, 0.8519], ["N", 0.9472, 0.6307, 0.7638], ["Ta", 0.01, 0.1859, 0.9355], ["N", 0.0103, 0.0084, 0.9619], ["Ta", 0.3239, 0.8883, 0.8305], ["Ta", 0.8907, 0.6645, 0.7265], ["O", 0.7187, 0.7057, 0.9048], ["O", 0.3374, 0.6665, 0.6401], ["O", 0.5041, 0.0012, 0.9644], ["O", 0.6811, 0.8238, 0.9619], ["Ta", 0.805, 0.3185, 0.6651], ["N", 0.8447, 0.483, 0.6941], ["O", 0.1785, 0.8651, 0.9635], ["N", 0.4109, 0.9605, 0.7214], ["Ta", 0.1798, 0.0157, 0.9362], ["N", 0.7303, 0.1596, 0.6975], ["N", 0.6504, 0.3104, 0.6438], ["O", 0.7492, 0.9366, 0.8081], ["La", 0.3836, 0.4956, 0.7394], ["Ta", 0.174, 0.1995, 0.6703], ["La", 0.6416, 0.0798, 0.9256], ["O", 0.3745, 0.3328, 0.8337], ["La", 0.8849, 0.5185, 0.9263], ["O", 0.6544, 0.9344, 0.7455], ["Ta", 0.9976, 0.6537, 0.6632], ["La", 0.8062, 0.9577, 0.6802], ["O", 0.4285, 0.5526, 0.7933], ["Ta", 0.6156, 0.0731, 0.7316], ["La", 0.7318, 0.1582, 0.8118]]}, "definitions": "The barrier for holes is the channel's valence edge less the insulator's, and that for electrons is the insulator's conduction edge less the channel's. By our own rule, the glass's valence edge passes over one filled level for every 20 anions, which in oxides usually puts it 0.2 to 0.7 eV under the highest, and with nitrogen can put it further. Its conduction edge passes over up to as many empty levels that are spread over fewer than ten atoms.", "run_times": ["r²SCAN and HSE06 on the channel's crystal (8 atoms): 8 s on 16 vCPUs (Intel Xeon).", "melt, quench and vibrations of the glass with PET-MAD, 6 runs (93 atoms): 2,244 to 2,349 s each on 4 vCPUs (AMD EPYC).", "r²SCAN relaxation of the glass in the DFT code, 6 runs (93 atoms): 164 to 508 s each on 16 vCPUs (AMD EPYC, Intel Xeon).", "levels of the glass in the DFT code, once with HSE06 and twice with dielectric-dependent PBE0, 6 runs (93 atoms): 208 to 1,402 s each on 16 vCPUs (AMD EPYC, Intel Xeon).", "melt and quench of the insulator on the channel with PET-MAD, 10 runs (266 atoms): 954 to 1,816 s each on 16 vCPUs (AMD EPYC).", "r²SCAN relaxation of the stack in the DFT code, 10 runs (362 atoms): 222 to 765 s each on 16 vCPUs (Intel Xeon)."]}